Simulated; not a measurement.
{"formula": "Ca7NbSi2N9", "space_group": "P2_1/m", "property": "electronic permittivity and Born charges", "method": {"name": "HSE06 perturbation theory, with the ions held, on the structure from r²SCAN", "program": "dft", "known_error": "In our tests of HSE06 on 19 crystals without moments, the electronic permittivity was typically 2% from the measured one, and at worst 35% too low."}, "notes": ["The indices and the reflectance, at normal incidence, hold well below the gap and above the vibrations, and the polarisability is by Clausius and Mossotti's relation. A single permittivity is a mean over directions, and the single index and the reflectance follow from the mean electronic permittivity. The principal indices are listed lowest first, and the birefringence is their spread.", "Tensors have x along a and y in the plane of a and b, and a Born tensor is that of the atom at its site's listed position, with a row for each direction of the field. An element's sites are numbered in the structure's order.", "The structure's stability wasn't tested in HSE06.", "The remaining notes are on the crystal's structure and ground state.", "The gap in r²SCAN is typically 20 to 30% too narrow, by our tests."], "values": {"electronic_permittivity": 4.93, "refractive_index": 2.22, "principal_refractive_indices": [2.169, 2.244, 2.246], "birefringence": 0.077, "reflectance_below_the_gap": 0.144, "electronic_polarisability_Å3_per_formula_unit": 36.1, "electronic_permittivity_tensor": [[4.9, 0, -0.17], [0, 5.03, 0], [-0.17, 0, 4.85]], "born_charges_e": [{"site": "Ca1", "mean": 2.29, "tensor": [[2.71, 0, -0.42], [0, 1.74, 0], [-0.32, 0, 2.43]]}, {"site": "Ca2", "mean": 2.47, "tensor": [[2.71, -0.01, -0.08], [0.05, 2.42, 0.03], [0.21, 0.05, 2.3]]}, {"site": "Ca3", "mean": 2.33, "tensor": [[2.39, 0.23, 0.13], [0.12, 2.68, -0.02], [-0.02, 0.13, 1.92]]}, {"site": "Ca4", "mean": 2.34, "tensor": [[1.9, -0.07, 0.25], [-0.05, 2.5, -0.07], [0.13, -0.02, 2.63]]}, {"site": "Nb", "mean": 3.97, "tensor": [[3.81, 0, -0.94], [0, 4.75, 0], [-0.95, 0, 3.34]]}, {"site": "Si1", "mean": 2.67, "tensor": [[2.27, 0, -0.7], [0, 2.77, 0], [-0.82, 0, 2.97]]}, {"site": "Si2", "mean": 2.47, "tensor": [[2.27, 0, -0.76], [0, 1.95, 0], [-0.84, 0, 3.21]]}, {"site": "N1", "mean": -2.8, "tensor": [[-2.99, 0, 0.13], [0, -2.25, 0], [0.3, 0, -3.17]]}, {"site": "N2", "mean": -2.64, "tensor": [[-3.71, 0, -1.1], [0, -1.93, 0], [-0.68, 0, -2.27]]}, {"site": "N3", "mean": -2.78, "tensor": [[-3.06, 0, 0.23], [0, -2.07, 0], [0.21, 0, -3.2]]}, {"site": "N4", "mean": -3.02, "tensor": [[-3.0, -0.76, 0.71], [-0.86, -3.67, 0.62], [0.51, 0.47, -2.37]]}, {"site": "N5", "mean": -2.9, "tensor": [[-2.55, -0.36, 0.29], [-0.33, -3.15, 0.42], [0.21, 0.42, -2.99]]}, {"site": "N6", "mean": -2.83, "tensor": [[-2.09, -0.09, 0.49], [-0.19, -3.25, -0.13], [0.5, -0.09, -3.14]]}]}, "structure": {"cell": {"a": 6.022, "b": 9.885, "c": 8.964, "beta": 92}, "sites": [["Ca", "2e", 0.0902, 0.25, 0.1987], ["Ca", "4f", 0.0691, 0.5781, 0.1691], ["Ca", "4f", 0.2488, 0.078, 0.5049], ["Ca", "4f", 0.4321, 0.5558, 0.8336], ["Nb", "2e", 0.7204, 0.25, 0.438], ["Si", "2e", 0.324, 0.25, 0.938], ["Si", "2e", 0.5411, 0.25, 0.7223], ["N", "2e", 0.2467, 0.25, 0.7412], ["N", "2e", 0.4431, 0.25, 0.3332], ["N", "2e", 0.62, 0.25, 0.9158], ["N", "4f", 0.1155, 0.5986, 0.6575], ["N", "4f", 0.2327, 0.1007, 0.0181], ["N", "4f", 0.3664, 0.6098, 0.3695]], "relaxed_in": "r²SCAN", "starting_structure": "a calculated one from the Materials Project"}, "ground_state": {"method": "r²SCAN", "program": "dft", "energy_above_hull_meV_per_atom": 0, "magnetic_order": "none"}, "run_times": {"this_property": ["HSE06 single point (38 atoms, 12 k-points): 30 s on 16 vCPUs (AMD EPYC).", "HSE06 DFPT permittivity and Born charges with their ground state (38 atoms, 12 k-points, further k-points of its own for the field's response): 3.2 min on 32 vCPUs (AMD EPYC).", "Together these used 1.8 vCPU-hours."]}}